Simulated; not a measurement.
{"formula": "FeOF", "space_group": "Pmmn", "property": "altermagnetism and spin splitting", "method": {"name": "r²SCAN+U+rVV10 (U = 2.5 eV on Fe)", "program": "dft", "known_error": "Its classing of a given order agreed with a second analysis for all 137 antiferromagnets in our tests, so it is as sure as the calculated order and structure."}, "notes": ["These values belong to the calculated collinear order, which may well not be the real one, and another order would have others.", "The remaining notes are on the crystal's structure and ground state.", "In our tests on oxides, the gap in r²SCAN with a U missed measured ones by 0.5 eV on average, and was about as often too wide as too narrow.", "r²SCAN+U+rVV10 can choose the wrong magnetic order, or give one to a crystal that really has none."], "caution": "The crystal's structure or ground state is in some doubt; see the notes after the results.", "values": {"is_altermagnet": false, "largest_spin_moment_within_a_sphere_μB": 3.98}, "measured": ["Measured on FeOF (P42/mnm): ordered moment 4.8 μB (for Fe, 4.2 K).", "Measured on FeOF (tetragonal, P42/mnm): ordered moment 4.8 μB (for Fe, neutron diffraction)."], "structure": {"origin_choice": 2, "cell": {"a": 3.094, "b": 3.799, "c": 5.606}, "sites": [["Fe", "2a", 0.25, 0.25, 0.1686], ["O", "2b", 0.25, 0.75, 0.0823], ["F", "2b", 0.25, 0.75, 0.614]], "relaxed_in": "r²SCAN+U+rVV10 (U = 2.5 eV on Fe)", "starting_structure": "a calculated one from the Materials Project"}, "ground_state": {"method": "r²SCAN+U+rVV10", "program": "dft", "energy_above_hull_meV_per_atom": 63, "magnetic_order": "antiferromagnetic"}, "notes_on_the_results": {"notes": ["In the calculated order, spins are opposed in 1/3 of the Fe–Fe pairs at 3.09 Å and in all at 3.80 Å. The real crystal's pattern can be another.", "It isn't an altermagnet, since a translation takes one spin's atoms to the other's, which makes the two spins' bands the same at every k-point. None of the orders that were searched is one.", "The remaining notes are on the crystal's structure and ground state.", "The crystal's relaxation moved far from the starting structure.", "Another structure of this formula, one from the Materials Project in space group P4_2/m, lies 61 meV per atom below the crystal.", "In its magnetic order, a distortion strains the crystal by up to 0.2%, which is averaged out in the structure that is given."]}}